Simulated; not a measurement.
{"formula": "K3Dy2TmO6", "space_group": "C2/m", "property": "band gap", "method": {"name": "HSE06, without phonons or spin–orbit coupling", "program": "our DFT code", "known_error": "In our tests on crystals other than halides to which it gave 4 to 6 eV, HSE06 missed 14 measured band gaps by 0.4 eV on average, nearly always too narrow, and 28 edges of absorption by as much, either way."}, "notes": ["Real 4f levels can lie within the gap, and absorb light below it.", "Coordinates of k are in the reciprocal axes of the conventional cell.", "The remaining notes are on the crystal's structure and ground state.", "Dy and Tm are calculated as trivalent, with their 4f electrons held in the core, so those moments and levels are left out. Their PAW files are pslibrary's, regenerated with an added f projector that was set by agreement with VASP.", "Tm's empty 4f level may really lie below the conduction band, and narrow the gap."], "structure": {"cell": {"a": 5.942, "b": 10.291, "c": 6.497, "beta": 107.75}, "sites": [["K", "2a", 0, 0, 0], ["K", "4g", 0, 0.3338, 0], ["Dy", "4h", 0, 0.1667, 0.5], ["Tm", "2d", 0, 0.5, 0.5], ["O", "4i", 0.2329, 0, 0.6852], ["O", "8j", 0.2262, 0.3356, 0.6853]], "relaxed_in": "r²SCAN", "starting_structure": "a calculated one from the Alexandria database"}, "values": {"band_gap_eV": 5.58, "gap_type": "indirect", "valence_top_at": "Γ", "conduction_bottom_at": "zone-boundary point k = (0, 1, 0)", "least_direct_gap_eV": 5.67, "least_direct_gap_at": "Γ"}, "ground_state": {"method": "r²SCAN", "program": "our DFT code", "energy_above_hull_meV_per_atom": 1, "band_gap_eV": 4.53, "magnetic_order_without_4f_moments": "none"}, "run_times": {"this_property": ["Our DFT code, HSE06 single point with band energies (12 atoms, 30 k-points, bands at 6 k-points): 39 s on 16 vCPUs (AMD EPYC)."]}}